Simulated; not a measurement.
{"formula": "Ag3PSe4", "space_group": "I-42m", "property": "orbital make-up of the electronic states", "method": {"name": "r²SCAN+rVV10, with Löwdin's projections of the states", "program": "our DFT code", "known_error": "In our tests on 61 crystals, our DFT code and VASP agreed within 0.05 eV on a centre and 1 point on a share nine times in ten, but another choice of orbitals often changes a share by 10 to 60% of itself, and typically moves a centre by 0.1 eV, or by 0.3 for an early metal's d and 0.7 for a metal's p."}, "notes": ["Our DFT code projects the states on free atoms' orbitals, made orthogonal by Löwdin's method, and our own script averages over energy, so counts and shares are approximate.", "A shell's centre is the mean energy of the middle 80% of its filled states, over all its element's atoms, and its marks are the means around their 10% and 90% points. Its count includes its share of the bonds, so a formally empty shell has one too.", "Energies are from the valence-band top, and states are counted down to −12 eV, or −17 for P 3p and Se 4p. A shell may have gaps between its marks, so its centre is a mean and needn't be a level. Weight in a distant band can pull a mark far out, and the centre too.", "The shares of the highest filled and the lowest empty state are means over any states that are degenerate with them. Those within 0.3 eV can differ, since a flatter band nearby can outweigh that state.", "These states are calculated without spin–orbit coupling, which would split Se 4p.", "The remaining notes are on the crystal's structure and ground state.", "r²SCAN+rVV10 puts Cu's and Ag's filled d levels too high, so such a compound's gap is typically 0.6 to 1.1 eV too narrow, and can close."], "caution": "Some of these results are doubtful; see the notes after them.", "structure": {"cell": {"a": 5.931, "c": 11.221}, "sites": [["Ag", "2a", 0, 0, 0], ["Ag", "4d", 0, 0.5, 0.25], ["P", "2b", 0, 0, 0.5], ["Se", "8i", 0.2183, 0.2183, 0.386]], "relaxed_in": "r²SCAN+rVV10", "starting_structure": "a calculated one from the Open Quantum Materials Database"}, "values": {"filled_shells": {"Ag 4d": {"electrons_per_atom": 9.8, "centre_eV": -3.53, "lower_mark_eV": -4.5, "upper_mark_eV": -1.8}, "P 3p": {"electrons_per_atom": 2.9, "centre_eV": null, "lower_mark_eV": null, "upper_mark_eV": -2.8}, "Se 4p": {"electrons_per_atom": 4.6, "centre_eV": -3.12, "lower_mark_eV": -6.2, "upper_mark_eV": -0.5}}, "shares_within_0.3_eV_of_the_valence_band_top_percent": {"Se 4p": 71, "Ag 4d": 25, "P 3p": 1, "the rest": 4}, "shares_within_0.3_eV_of_the_conduction_band_bottom_percent": {"Se 4p": 30, "Ag 4d": 4, "the rest": 66}, "shares_of_the_highest_filled_state_percent": {"Se 4p": 73, "Ag 4d": 25, "the rest": 2}, "shares_of_the_lowest_empty_state_percent": {"Se 4p": 21, "Ag 4d": 3, "the rest": 77}}, "ground_state": {"method": "r²SCAN+rVV10", "program": "our DFT code", "energy_above_hull_meV_per_atom": 41, "magnetic_order": "none"}, "notes_on_the_results": {"notes": ["Part of P 3p lies far down, among the s bands, which pull its lower mark down to −13.6 eV, and can pull its centre too, which comes out at −6.92 eV, so neither is given as a value.", "The rest of the states lies in shells that aren't named, such as most elements' outer s, or in no orbital, as between the atoms. At the conduction-band bottom it is so large that the named shells are a poor description. Most metals' empty p shells aren't projected on, so their neighbours' counts and shares take in part of that weight.", "The remaining notes are on the crystal's structure and ground state.", "Another structure of this formula, one from the Materials Project in space group Pmn2_1, lies 26 meV per atom below the crystal."]}, "run_times": {"this_property": ["Our DFT code, r²SCAN+rVV10 single point with density of states (8 atoms, 6×6×6 k-mesh, 11×11×11 k-mesh for the density of states): 20 s on 16 vCPUs (AMD EPYC)."]}}